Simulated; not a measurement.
{"material": "Ir(001) on ZnWO₄(010) (wolframite structure)", "family": "metal films on oxides and halides", "design": {"metal": "Ir(001)", "substrate": "ZnWO4(010)"}, "interface": "Ir(001) on ZnWO₄(010) (wolframite structure)", "metal_structure": "fcc", "model": "A clean film on a clean face, at 0 K. It is strained to a common cell with at least six of its atoms to a layer, and never to a smaller one or a multiple of that, even where the two lattices match, so it usually meets the face at many different sites. The work of adhesion is the work to part them, or twice the metal's surface energy if that is less. The contact angle follows from it by the Young–Dupré equation.", "method": "r²SCAN+rVV10 with PAW at 450 eV, in the DFT code. The learned potential PET-MAD searched for the face's reconstruction and the film's placing, and DFT relaxed the lowest that it found, with the ceramic's lower half held and the film's outer layers rigid. There is no dipole correction. Each material's crystal and surface energy, and an insulator's band edges, were calculated once beforehand, and aren't among this design's timed runs.", "check_against_measurements": {"summary": "The work of adhesion was compared with published wetting, mostly read at second hand (Harding 1970, Ogino 1973, Li 1992, Gladkikh 2015, and others). Nearly all is of liquid drops, whose works were divided by 0.78, the median ratio of the liquids' measured tensions to the calculated surface energies. On 46 pairs, changes were 0.73 J/m² off, against 0.84 for predicting none, but changes of substrate alone were no better than predicting none, and Fe, Co and Ni on silica came out about 1 J/m² too low. So the least change is supported only for a change of metal. A single contact angle, fitted to all pairs, does better, at 0.60. Pairs that reacted in the laboratory were left out, though some are allowed here, such as Ti on MgO. The angle was not scored, and the height and the barrier are unchecked. Three pairs that were found later, on Y₂O₃ and BaTiO₃, were missed by 0.4 to 0.6 J/m², and leave those figures nearly as they are. Only 16 of the listed crystals were compared, so the rest are unchecked, as are films of Sb, Bi and compounds.", "properties": {"work of adhesion": {"bar": "missed, with an error in a change of 0.73 J/m² where at most 0.45 was allowed, and 73% of signs right where 80% were needed", "least_change_taken_as_resolved": "0.8 J/m²"}}, "failed": {"a work of adhesion's change between two substrates": "an error in a change of 0.68 J/m², against a bar of 0.45 and 0.60 for predicting no change"}}, "warnings": ["A barrier below about 1 eV may be no barrier at all, since r²SCAN's Fermi level stops near its own conduction edge, which lies up to 0.8 eV below HSE06's.", "There is no Hubbard U, and no spin unless the metal is a magnet, so electrons that pass to the oxide's cations are poorly described."], "work_of_adhesion_J_per_m2": 1.12, "work_to_part_J_per_m2": 1.12, "work_to_part_before_sides_relax_J_per_m2": 1.83, "work_to_part_by_PET_MAD_J_per_m2": 0.48, "given_back_as_sides_relax_J_per_m2": {"film": 0.08, "ceramic": 0.63}, "contact_angle_degrees": 133, "metal_surface_energy_J_per_m2": 3.55, "ceramic_surface_energy_mean_of_both_faces_J_per_m2": 0.68, "first_layer_above_highest_ceramic_atom_angstrom": 2.01, "first_layer_to_nearest_ceramic_atom": {"Ir–O": {"least_angstrom": 2.12, "mean_angstrom": 2.5, "film_atoms": 13, "film_atoms_near_the_least": 8, "near_means_within_angstrom": 0.35}, "Ir–Zn": {"least_angstrom": 2.52, "mean_angstrom": 3.04, "film_atoms": 13, "film_atoms_near_the_least": 5, "near_means_within_angstrom": 0.35}, "Ir–W": {"least_angstrom": 3.45, "mean_angstrom": 3.83, "film_atoms": 13, "film_atoms_near_the_least": 8, "near_means_within_angstrom": 0.35}}, "in_the_top_angstrom_of_a_cell_of_the_bare_face": "2 O and 1 Zn", "area_angstrom2": 91.3, "film_principal_strains": [0.0031, -0.0475], "angle_as_laid_between_film_shortest_in_plane_bond_and_face_shortest_repeat_degrees": 35.2, "k_mesh": [3, 3, 1], "electron_barrier_with_HSE06_edges_eV": 0.86, "ceramic_HSE06_gap_on_its_mesh_eV": 4.42, "barrier_range_over_the_middle_atoms_eV": 0.18, "barrier_definition": "The bulk's HSE06 conduction edge, lined up on the electrostatic potential at the slab's middle atoms, less the slab's r²SCAN+rVV10 Fermi level. The range is the span of those atoms' line-ups. That span is between single sites of a thin, relaxed slab, and isn't the mean's error. In 173 test designs the innermost atoms alone moved the mean by at most about 0.25 eV.", "bulk_HSE06_and_r2SCAN_edges_seconds_on_16_CPUs": 89, "crystals": ["ZnWO₄ is indexed in P2/c, with a = 4.657 Å, b = 5.696 Å, c = 4.901 Å, β = 90.5°, as DFT relaxed it. It started from the Crystallography Open Database's entry 1520641, which PET-MAD relaxed first."], "structure_relaxed_by_PET_MAD": {"cell_angstrom": [[-0.076, 9.314, 0.0], [-9.803, 0.0, 0.0], [0.0, 0.0, 28.996]], "elements": ["O", "O", "O", "O", "O", "O", "O", "O", "Zn", "Zn", "Zn", "Zn", "W", "W", "W", "W", "O", "O", "O", "O", "O", "O", "O", "O", "O", "O", "O", "O", "O", "O", "O", "O", "W", "W", "W", "W", "Zn", "Zn", "Zn", "Zn", "O", "O", "O", "O", "O", "O", "O", "O", "O", "O", "O", "O", "O", "O", "O", "O", "Zn", "Zn", "Zn", "Zn", "W", "W", "W", "W", "O", "O", "O", "O", "O", "O", "O", "O", "O", "O", "O", "O", "O", "O", "O", "O", "W", "W", "W", "W", "Zn", "Zn", "Zn", "Zn", "O", "O", "O", "O", "O", "O", "O", "O", "Ir", "Ir", "Ir", "Ir", "Ir", "Ir", "Ir", "Ir", "Ir", "Ir", "Ir", "Ir", "Ir", "Ir", "Ir", "Ir", "Ir", "Ir", "Ir", "Ir", "Ir", "Ir", "Ir", "Ir", "Ir", "Ir", "Ir", "Ir", "Ir", "Ir", "Ir", "Ir", "Ir", "Ir", "Ir", "Ir", "Ir", "Ir", "Ir", "Ir", "Ir", "Ir", "Ir", "Ir", "Ir", "Ir", "Ir", "Ir", "Ir", "Ir", "Ir", "Ir"], "positions_angstrom": [[-2.116, 1.201, 5.503], [-7.018, 1.201, 5.503], [-2.154, 5.858, 5.503], [-7.056, 5.858, 5.503], [-0.356, 3.467, 5.5], [-5.257, 3.467, 5.5], [-0.394, 8.124, 5.5], [-5.295, 8.124, 5.5], [-3.667, 0.006, 6.032], [-8.568, 0.006, 6.032], [-3.705, 4.663, 6.032], [-8.606, 4.663, 6.032], [-1.237, 2.337, 6.558], [-6.138, 2.337, 6.558], [-1.275, 6.994, 6.558], [-6.176, 6.994, 6.558], [-4.63, 1.3, 7.081], [-9.532, 1.3, 7.081], [-4.668, 5.957, 7.081], [-9.57, 5.957, 7.081], [-2.747, 3.365, 7.081], [-7.649, 3.365, 7.081], [-2.785, 8.022, 7.081], [-7.687, 8.022, 7.081], [-0.324, 3.344, 8.253], [-5.225, 3.344, 8.253], [-0.362, 8.001, 8.253], [-5.263, 8.001, 8.253], [-2.159, 1.316, 8.256], [-7.061, 1.316, 8.256], [-2.198, 5.972, 8.256], [-7.099, 5.972, 8.256], [-3.692, 2.326, 8.725], [-8.594, 2.326, 8.725], [-3.73, 6.983, 8.725], [-8.632, 6.983, 8.725], [-1.263, 4.655, 9.477], [-6.164, 4.655, 9.477], [-1.301, 9.312, 9.477], [-6.202, 9.312, 9.477], [-2.954, 3.523, 9.826], [-7.855, 3.523, 9.826], [-2.992, 8.18, 9.826], [-7.893, 8.18, 9.826], [-4.436, 1.134, 9.826], [-9.337, 1.134, 9.826], [-4.474, 5.79, 9.826], [-9.375, 5.79, 9.826], [-1.996, 1.155, 11.191], [-6.922, 1.157, 11.288], [-2.014, 5.772, 11.216], [-6.891, 5.789, 11.312], [-0.515, 3.544, 11.217], [-5.441, 3.525, 11.311], [-0.533, 8.16, 11.192], [-5.41, 8.158, 11.288], [-3.734, 9.318, 11.478], [-8.671, 9.305, 11.477], [-3.724, 4.662, 11.497], [-8.605, 4.65, 11.498], [-1.286, 2.359, 12.303], [-6.189, 2.333, 12.398], [-1.243, 6.954, 12.303], [-6.142, 6.981, 12.4], [-4.653, 1.288, 12.78], [-9.542, 1.313, 12.764], [-4.586, 5.957, 12.862], [-9.479, 5.973, 12.793], [-2.852, 3.345, 12.794], [-7.744, 3.361, 12.862], [-2.789, 8.004, 12.765], [-7.679, 8.03, 12.78], [-0.422, 3.379, 13.946], [-5.281, 3.338, 14.12], [-0.339, 8.057, 13.868], [-5.241, 7.997, 14.109], [-2.191, 1.259, 13.867], [-7.089, 1.319, 14.108], [-2.106, 5.938, 13.946], [-7.051, 5.98, 14.122], [-3.736, 2.258, 14.373], [-8.684, 2.293, 14.378], [-3.645, 7.028, 14.379], [-8.595, 7.065, 14.374], [-1.265, 4.658, 15.229], [-6.168, 4.657, 15.47], [-1.302, 9.318, 14.99], [-6.2, 9.316, 15.489], [-2.9, 3.202, 15.673], [-8.163, 3.4, 15.7], [-2.734, 8.113, 15.545], [-7.945, 8.308, 15.504], [-4.383, 1.014, 15.506], [-9.597, 1.21, 15.545], [-4.161, 5.918, 15.701], [-9.429, 6.116, 15.672], [-11.141, 13.974, 17.79], [-11.869, 8.234, 17.599], [-13.357, 6.04, 17.71], [-12.629, 11.876, 17.686], [-14.143, 9.688, 17.666], [-15.623, 7.547, 17.769], [-17.042, 5.415, 17.782], [-14.968, 13.223, 17.78], [-16.388, 11.091, 17.769], [-17.867, 8.949, 17.666], [-9.582, 6.761, 17.683], [-18.651, 12.597, 17.712], [-10.34, 10.404, 17.598], [-9.175, 5.026, 19.651], [-10.0, 8.583, 19.522], [-11.506, 6.474, 19.602], [-10.698, 12.166, 19.602], [-12.203, 10.056, 19.524], [-13.73, 7.919, 19.592], [-15.215, 5.743, 19.664], [-13.028, 13.614, 19.65], [-14.485, 11.455, 19.645], [-16.003, 9.321, 19.649], [-17.521, 7.186, 19.646], [-16.792, 12.898, 19.663], [-18.277, 10.72, 19.592], [-11.14, 13.977, 21.579], [-11.847, 8.246, 21.579], [-13.338, 6.096, 21.579], [-12.63, 11.828, 21.579], [-14.121, 9.679, 21.579], [-15.612, 7.529, 21.579], [-17.102, 5.38, 21.579], [-14.904, 13.261, 21.579], [-16.395, 11.112, 21.579], [-17.885, 8.962, 21.579], [-9.573, 6.813, 21.579], [-18.669, 12.544, 21.579], [-10.357, 10.395, 21.579], [-9.182, 5.022, 23.496], [-9.965, 8.604, 23.496], [-11.456, 6.455, 23.496], [-10.748, 12.186, 23.496], [-12.239, 10.037, 23.496], [-13.729, 7.888, 23.496], [-15.22, 5.738, 23.496], [-13.022, 13.619, 23.496], [-14.513, 11.47, 23.496], [-16.003, 9.32, 23.496], [-17.494, 7.171, 23.496], [-16.786, 12.903, 23.496], [-18.277, 10.753, 23.496]]}, "structure_relaxed_by_DFT": {"cell_angstrom": [[-0.076, 9.314, 0.0], [-9.803, 0.0, 0.0], [0.0, 0.0, 28.996]], "elements": ["O", "O", "O", "O", "O", "O", "O", "O", "Zn", "Zn", "Zn", "Zn", "W", "W", "W", "W", "O", "O", "O", "O", "O", "O", "O", "O", "O", "O", "O", "O", "O", "O", "O", "O", "W", "W", "W", "W", "Zn", "Zn", "Zn", "Zn", "O", "O", "O", "O", "O", "O", "O", "O", "O", "O", "O", "O", "O", "O", "O", "O", "Zn", "Zn", "Zn", "Zn", "W", "W", "W", "W", "O", "O", "O", "O", "O", "O", "O", "O", "O", "O", "O", "O", "O", "O", "O", "O", "W", "W", "W", "W", "Zn", "Zn", "Zn", "Zn", "O", "O", "O", "O", "O", "O", "O", "O", "Ir", "Ir", "Ir", "Ir", "Ir", "Ir", "Ir", "Ir", "Ir", "Ir", "Ir", "Ir", "Ir", "Ir", "Ir", "Ir", "Ir", "Ir", "Ir", "Ir", "Ir", "Ir", "Ir", "Ir", "Ir", "Ir", "Ir", "Ir", "Ir", "Ir", "Ir", "Ir", "Ir", "Ir", "Ir", "Ir", "Ir", "Ir", "Ir", "Ir", "Ir", "Ir", "Ir", "Ir", "Ir", "Ir", "Ir", "Ir", "Ir", "Ir", "Ir", "Ir"], "positions_angstrom": [[-2.116, 1.201, 5.503], [-7.018, 1.201, 5.503], [-2.154, 5.858, 5.503], [-7.056, 5.858, 5.503], [-0.356, 3.467, 5.5], [-5.257, 3.467, 5.5], [-0.394, 8.124, 5.5], [-5.295, 8.124, 5.5], [-3.667, 0.006, 6.032], [-8.568, 0.006, 6.032], [-3.705, 4.663, 6.032], [-8.606, 4.663, 6.032], [-1.237, 2.337, 6.558], [-6.138, 2.337, 6.558], [-1.275, 6.994, 6.558], [-6.176, 6.994, 6.558], [-4.63, 1.3, 7.081], [-9.532, 1.3, 7.081], [-4.668, 5.957, 7.081], [-9.57, 5.957, 7.081], [-2.747, 3.365, 7.081], [-7.649, 3.365, 7.081], [-2.785, 8.022, 7.081], [-7.687, 8.022, 7.081], [-0.324, 3.344, 8.253], [-5.225, 3.344, 8.253], [-0.362, 8.001, 8.253], [-5.263, 8.001, 8.253], [-2.159, 1.316, 8.256], [-7.061, 1.316, 8.256], [-2.198, 5.972, 8.256], [-7.099, 5.972, 8.256], [-3.692, 2.326, 8.725], [-8.594, 2.326, 8.725], [-3.73, 6.983, 8.725], [-8.632, 6.983, 8.725], [-1.263, 4.655, 9.477], [-6.164, 4.655, 9.477], [-1.301, 9.312, 9.477], [-6.202, 9.312, 9.477], [-2.954, 3.523, 9.826], [-7.855, 3.523, 9.826], [-2.992, 8.18, 9.826], [-7.893, 8.18, 9.826], [-4.436, 1.134, 9.826], [-9.337, 1.134, 9.826], [-4.474, 5.79, 9.826], [-9.375, 5.79, 9.826], [-2.001, 1.153, 11.168], [-6.921, 1.158, 11.239], [-2.017, 5.777, 11.198], [-6.901, 5.793, 11.27], [-0.509, 3.537, 11.197], [-5.427, 3.521, 11.269], [-0.525, 8.161, 11.167], [-5.407, 8.156, 11.238], [-3.737, 9.318, 11.514], [-8.667, 9.309, 11.514], [-3.718, 4.658, 11.534], [-8.61, 4.655, 11.534], [-1.278, 2.347, 12.297], [-6.186, 2.331, 12.369], [-1.247, 6.966, 12.297], [-6.142, 6.982, 12.369], [-4.659, 1.271, 12.75], [-9.539, 1.31, 12.737], [-4.598, 5.95, 12.823], [-9.488, 5.98, 12.775], [-2.839, 3.336, 12.775], [-7.729, 3.365, 12.823], [-2.788, 8.006, 12.737], [-7.668, 8.044, 12.75], [-0.418, 3.375, 13.93], [-5.281, 3.325, 14.06], [-0.36, 8.061, 13.858], [-5.246, 8.001, 14.036], [-2.164, 1.256, 13.86], [-7.08, 1.315, 14.037], [-2.106, 5.943, 13.931], [-7.047, 5.991, 14.061], [-3.736, 2.245, 14.347], [-8.673, 2.3, 14.36], [-3.654, 7.018, 14.36], [-8.591, 7.074, 14.347], [-1.261, 4.659, 15.236], [-6.166, 4.657, 15.43], [-1.3, 9.315, 15.042], [-6.201, 9.315, 15.407], [-2.962, 3.202, 15.643], [-8.126, 3.414, 15.65], [-2.782, 8.118, 15.521], [-7.968, 8.337, 15.479], [-4.359, 0.982, 15.48], [-9.544, 1.2, 15.522], [-4.199, 5.903, 15.65], [-9.364, 6.116, 15.643], [-11.141, 13.975, 17.756], [-11.852, 8.217, 17.556], [-13.35, 6.039, 17.664], [-12.613, 11.868, 17.648], [-14.161, 9.705, 17.595], [-15.608, 7.536, 17.721], [-17.056, 5.403, 17.74], [-14.953, 13.232, 17.74], [-16.401, 11.1, 17.721], [-17.848, 8.93, 17.595], [-9.593, 6.768, 17.647], [-18.659, 12.596, 17.663], [-10.354, 10.419, 17.557], [-9.181, 5.023, 19.587], [-9.988, 8.59, 19.483], [-11.497, 6.471, 19.543], [-10.709, 12.165, 19.543], [-12.219, 10.046, 19.483], [-13.731, 7.912, 19.538], [-15.218, 5.744, 19.592], [-13.024, 13.613, 19.587], [-14.496, 11.458, 19.58], [-16.004, 9.318, 19.561], [-17.513, 7.178, 19.58], [-16.79, 12.891, 19.592], [-18.277, 10.723, 19.538], [-11.141, 13.975, 21.527], [-11.848, 8.243, 21.527], [-13.339, 6.094, 21.527], [-12.632, 11.825, 21.527], [-14.122, 9.676, 21.527], [-15.612, 7.527, 21.527], [-17.103, 5.378, 21.527], [-14.905, 13.258, 21.527], [-16.396, 11.109, 21.527], [-17.886, 8.96, 21.527], [-9.574, 6.81, 21.527], [-18.67, 12.542, 21.527], [-10.358, 10.393, 21.527], [-9.183, 5.019, 23.445], [-9.966, 8.601, 23.445], [-11.457, 6.452, 23.445], [-10.749, 12.184, 23.445], [-12.24, 10.034, 23.445], [-13.73, 7.885, 23.445], [-15.221, 5.736, 23.445], [-13.023, 13.616, 23.445], [-14.514, 11.467, 23.445], [-16.004, 9.318, 23.445], [-17.495, 7.168, 23.445], [-16.788, 12.9, 23.445], [-18.278, 10.751, 23.445]]}, "run_times": ["search of a film's placings with PET-MAD (148 atoms): 201 s on 16 vCPUs (AMD EPYC).", "r²SCAN+rVV10 relaxation of a slab, 5 runs (52 to 148 atoms): 39 to 1,164 s each on 16 vCPUs (AMD EPYC).", "r²SCAN+rVV10 levels of a slab (148 atoms): 169 s on 16 vCPUs (AMD EPYC)."]}